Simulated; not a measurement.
{"formula": "ZrTi2Mo", "space_group": "P4/mmm", "property": "relaxed structure and formation energy", "method": {"name": "r²SCAN", "program": "dft", "known_error": "On alloys and other crystals with few anions or none in our tests, it missed measured formation enthalpies by 0.05 eV per atom and volumes by 1.5% on average. Its competing phases and elements may have used any of our builds. Put on one zero, their energies agreed within 0.13 meV per atom in nine of ten, but about one magnetic run in fifty ended in another state."}, "notes": ["A learned potential took the relaxation's first steps, and DFT finished it. No distortion of lower symmetry was looked for, except any that an order of spins or orbitals brings, so the crystal may be unstable against one.", "The hull is built from a list of measured and predicted phases of these elements, in the same method. Most of those were relaxed by a learned potential and then loosely by DFT, which in a few left the potential's cell as it was.", "In our tests the cohesive energies of 22 transition metals missed by 0.4 eV per atom on average, and a compound carries its elements' errors in proportion.", "The states at the Fermi level are averaged over about 0.1 eV.", "The formation energy is relative to ω-Zr (lower in r²SCAN than its usual form), ω-Ti (lower in r²SCAN than its usual form) and bcc Mo.", "Our list of phases has no other structure of this formula, so none was compared."], "caution": "Some of these results are doubtful; see the notes after them.", "values": {"formation_energy_eV_per_atom": -0.005, "energy_above_hull_meV_per_atom": 61, "cohesive_energy_eV_per_atom": 5.18, "band_gap_eV": 0.0, "states_at_fermi_level_per_eV_per_atom": 1.56, "unenhanced_sommerfeld_coefficient_mJ_per_K2_per_mol_of_atoms": 3.68, "density_g_per_cm3": 6.5, "volume_Å3_per_atom": 18.06, "magnetic_order": "none", "dimensions_of_bonding": 3, "is_polar": false, "nearest_neighbours_Å": {"Ti–Mo": 2.7, "Zr–Ti": 3.05}, "neighbours": {"Zr": "8 Ti at 3.05 Å, 4 Zr at 3.23 Å and 2 Mo at 3.47 Å", "Ti": "4 Mo at 2.70 Å, 5 Ti (1 at 2.87 and 4 at 3.23 Å) and 4 Zr at 3.05 Å", "Mo": "8 Ti at 2.70 Å, 4 Mo at 3.23 Å and 2 Zr at 3.47 Å"}, "lowest_mixture_of_other_formulas": [{"formula": "Zr2TiMo3", "space_group": "R-3m", "share_of_atoms": 0.5, "formation_energy_eV_per_atom": -0.132, "structure_is_from": "our own calculations"}, {"formula": "Ti", "share_of_atoms": 0.417}, {"formula": "Zr", "share_of_atoms": 0.083}], "energy_above_that_mixture_meV_per_atom": 61}, "structure": {"cell": {"a": 3.229, "c": 6.932}, "sites": [["Zr", "1a", 0, 0, 0], ["Ti", "2h", 0.5, 0.5, 0.2927], ["Mo", "1b", 0, 0, 0.5]], "relaxed_in": "r²SCAN", "before_relaxation": {"source": "a calculated one from the Alexandria database", "space_group": "P4/mmm", "cell": {"a": 3.236, "c": 6.9}, "sites": [["Zr", "1a", 0, 0, 0], ["Ti", "2h", 0.5, 0.5, 0.29], ["Mo", "1b", 0, 0, 0.5]]}}, "notes_on_the_results": {"notes": ["In a separate calculation of its elastic constants at 0 K, a strain lowered the structure's energy, so it came out mechanically unstable. These values are for it undistorted.", "No lower state came from starting with parallel or opposed spins."]}, "run_times": {"relaxation_and_ground_state": ["The learned potential PET-MAD, first guess at the structure, which DFT may not use (4 atoms): 14 s on 4 vCPUs (AMD EPYC).", "r²SCAN single point, 17 runs: from 7 s (4 atoms, 486 k-points, light settings) to 47 s (8 atoms, 216 k-points, spin-polarised, light settings) on 4 vCPUs (Intel Xeon), summing to 4.9 min.", "r²SCAN relaxation (4 atoms, 512 k-points, 5 steps): 14 s on 4 vCPUs (Intel Xeon).", "r²SCAN relaxation (4 atoms, 2,890 k-points, 5 steps): 10 s on 16 vCPUs (AMD EPYC).", "r²SCAN single point with band energies (4 atoms, 576 k-points, bands at 277 k-points): 14 s on 4 vCPUs (Intel Xeon).", "Together these used 25 vCPU-minutes."]}}